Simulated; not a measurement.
{"material": "amorphous In₈₉W₁₁ oxide", "nominal_atomic_percent": {"In": 33.4, "O": 62.48, "W": 4.13}, "how_its_cells_were_made": "The learned potential PET-MAD-S 1.6 cooled 6 melts of about 98 atoms (starting temperature 3100 to 3500 K) at 69 to 76 K/ps, with its pressure corrected to DFT's, to 45% of their starting temperature, and then to 300 K in a few ps. VASP, in r²SCAN+rVV10 without spin, then relaxed each glass's atoms and volume at 0 K. Springs kept the hot anions from pairing. So fast a quench leaves more disorder than a real glass has, and the composition may really crystallise or unmix.", "cell": "Number 3 of 6. One cell's values scatter about the glass's.", "atoms_in_the_cell": {"In": 32, "O": 60, "W": 4}, "structure": {"method": "A learned potential's quench, last relaxed in r²SCAN+rVV10 by our DFT code.", "cubic_cell_side_angstrom": 10.878, "positions_angstrom": {"In": [[2.02, 7.51, 0.13], [1.44, 6.78, 6.92], [8.27, 2.73, 4.45], [10.53, 0.49, 3.56], [6.83, 6.69, 7.96], [9.13, 1.36, 7.38], [2.55, 10.09, 5.78], [4.61, 10.4, 0.21], [2.86, 9.74, 2.75], [0.06, 9.99, 0.75], [5.05, 4.58, 3.5], [4.0, 8.04, 8.59], [10.48, 1.9, 10.86], [1.65, 4.87, 9.69], [2.52, 2.28, 1.52], [6.74, 7.2, 0.49], [8.08, 4.0, 9.86], [2.34, 1.58, 8.99], [10.83, 8.05, 3.48], [9.74, 4.35, 6.82], [7.71, 10.2, 2.38], [9.86, 6.84, 9.28], [5.06, 7.64, 3.21], [9.74, 5.44, 1.41], [0.86, 9.69, 8.51], [1.19, 2.26, 6.13], [5.83, 9.38, 5.65], [5.93, 1.67, 9.18], [6.28, 2.39, 1.68], [4.67, 4.93, 0.13], [8.01, 10.04, 9.79], [7.92, 6.26, 4.33]], "O": [[2.91, 1.35, 4.92], [3.13, 9.22, 10.05], [9.36, 3.51, 0.6], [4.07, 1.41, 10.07], [5.8, 1.37, 4.49], [1.06, 4.31, 5.48], [5.51, 6.7, 9.73], [5.9, 6.22, 4.52], [6.2, 3.45, 10.62], [8.5, 1.15, 3.16], [3.46, 0.5, 1.75], [3.96, 9.05, 4.48], [9.8, 9.18, 5.17], [8.09, 7.34, 6.2], [10.72, 2.68, 7.83], [5.88, 4.91, 7.38], [5.35, 2.38, 7.29], [8.1, 2.85, 6.47], [8.02, 1.96, 9.15], [1.34, 8.56, 1.81], [1.53, 2.94, 10.53], [0.91, 0.37, 9.97], [9.24, 0.22, 0.16], [3.3, 5.67, 6.7], [3.27, 5.79, 3.69], [8.3, 5.97, 10.82], [1.82, 3.5, 3.09], [4.33, 8.68, 1.59], [1.26, 9.99, 4.13], [10.31, 1.61, 5.25], [1.59, 0.4, 7.27], [9.06, 6.92, 2.77], [0.19, 5.97, 10.76], [4.53, 10.86, 6.52], [4.38, 3.6, 5.33], [7.62, 10.14, 6.56], [1.0, 6.84, 4.86], [8.22, 8.18, 8.69], [9.8, 9.65, 2.53], [6.94, 3.7, 3.12], [6.73, 8.92, 3.8], [2.34, 6.78, 8.98], [6.03, 10.44, 9.39], [2.88, 2.76, 7.28], [5.62, 6.03, 1.77], [9.62, 10.33, 8.02], [0.15, 8.53, 10.12], [4.38, 3.38, 1.83], [2.35, 8.67, 7.24], [0.28, 5.43, 8.01], [8.49, 5.33, 8.28], [9.17, 4.7, 4.82], [2.79, 5.6, 0.52], [6.31, 0.45, 1.23], [3.8, 4.28, 9.06], [7.59, 8.96, 0.69], [0.61, 1.11, 1.77], [10.55, 8.04, 7.46], [0.54, 5.78, 2.63], [5.43, 8.02, 7.15]], "W": [[8.99, 8.89, 6.71], [4.23, 4.28, 7.26], [4.57, 1.68, 5.69], [1.61, 5.1, 3.9]]}}, "density": {"method": "The volume that VASP's r²SCAN+rVV10 gave after the learned potential's quench.", "known_error": "It was 4% from the measured density (root mean square) in 45 oxide glasses and dense films.", "g_per_cm3": 6.93}, "thermal_conductivity": {"method": "Calculated by the harmonic theory of Allen and Feldman, in r²SCAN+rVV10 without spin, by our plane-wave PAW DFT code. That relaxed the cell's atoms again at its volume, to 0.003 eV/Å, and found its force constants by perturbation theory, at 500 eV and Γ. They were interpolated to 4×4×4 wavevectors, with the long-ranged forces of the Born charges. A mode's diffusivity sums its couplings to the others by the heat flux, and we gave that sum's delta function a Gaussian's standard deviation of 1 meV, which is four spacings of the lower half of the modes. The modes have Bose–Einstein statistics, and the structure is frozen at every temperature. Anharmonicity, the long free paths of sound waves, any electrons' heat and a film's interfaces are left out.", "known_error": "It usually reads low, and it failed its check on films. For about 55 bulk oxide glasses at room temperature, it gave a median 0.8 of the measured value, and 0.65 to 1.1 for eight in ten. About a quarter of those were measured as diffusivities, which we multiplied by our own heat capacities. For 19 oxide and nitride films the median was 0.8 too, but that range was 0.5 to 1.6, and it predicted the changes between one laboratory's films no better than assuming none. In–Zn and In–Ga–Zn oxides read 0.45 to 0.75, and no oxide of Hf or Zr could be checked. Other temperatures are nearly unchecked, and the cold values can be much lower still, as Si₃N₄'s was at 100 K.", "at_300_k_w_per_m_k": 0.713, "along_x_y_and_z_at_300_k_w_per_m_k": [0.72, 0.726, 0.693], "by_temperature_w_per_m_k": {"100 K": 0.411, "150 K": 0.532, "200 K": 0.616, "250 K": 0.674, "300 K": 0.713, "400 K": 0.761, "500 K": 0.786, "600 K": 0.802}}, "dielectric_response": {"method": "Perturbation theory in r²SCAN+rVV10 by our DFT code, on a shifted 2×2×2 mesh, with the ions' part from the harmonic modes at Γ. One soft mode can dominate that part in a cell.", "known_error": "These weren't themselves checked against measurements. In 356 oxide cells both constants were a median 2% above those of a method in VASP, whose static constant erred by about 25% against measured oxides. That one was 1.6 to 1.8 times too high for five of nine films with much La or Zr, and only 0.4 to 0.6 of the four highest measured constants, those of Nb₂O₅, SrTa₂O₆, LaLuO₃ and a bismuth borate.", "electronic_dielectric_constant": 4.43, "static_dielectric_constant": 16.1, "mean_born_charges_e": {"In": 3.32, "O": -2.15, "W": 5.68}}, "run_times": ["r²SCAN+rVV10 relaxation, perturbation theory with a field and Allen–Feldman sums in our DFT code (96 atoms): 587 s on 16 vCPUs (AMD EPYC)."]}